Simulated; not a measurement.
{"formula": "LiBaInO3", "space_group": "P2_1/m", "property": "refractive index and optical absorption", "method": {"name": "r²SCAN by independent particles, moved to HSE06's gap, without excitons, local fields, phonons or spin–orbit coupling", "program": "dft", "known_error": "In our tests on 54 crystals with direct gaps over 1.2 eV, it missed the refractive index measured below the gap by 3% on average, while Abbe numbers were about a quarter too high, and absorption near the edge was often only half the measured."}, "notes": ["The remaining notes are on the crystal's structure and ground state.", "The gap in r²SCAN is typically 20 to 30% too narrow, by our tests."], "values": {"refractive_index_at_long_wavelengths": 1.92, "electronic_permittivity": 3.67, "refractive_index_at_589_nm": 1.96, "refractive_index_at_589_nm_by_polarisation": {"at 36° from a": 1.94, "at 18° from c": 1.96, "along b": 1.97}, "birefringence_at_long_wavelengths": 0.035, "birefringence_at_589_nm": 0.037, "abbe_number": 33, "onset_of_direct_absorption_at_1_per_μm_eV": 4.49, "onset_above_band_gap_eV": 0.22, "onset_of_direct_absorption_at_10_per_μm_eV": 5.27, "direct_absorption_at_589_nm_per_μm": 0, "efficiency_of_an_ideal_solar_cell_0.5_μm_thick_by_direct_absorption_percent": 0.0}, "structure": {"cell": {"a": 7.113, "b": 3.413, "c": 7.351, "beta": 107.35}, "sites": [["Li", "2e", 0.0876, 0.25, 0.0962], ["Ba", "2e", 0.2055, 0.25, 0.7476], ["In", "2e", 0.6727, 0.25, 0.6579], ["O", "2e", 0.1251, 0.25, 0.3625], ["O", "2e", 0.5373, 0.25, 0.3482], ["O", "2e", 0.8121, 0.25, 0.9598]], "relaxed_in": "r²SCAN", "starting_structure": "a calculated one from the Alexandria database"}, "ground_state": {"method": "r²SCAN", "program": "dft", "energy_above_hull_meV_per_atom": 7, "magnetic_order": "none"}, "notes_on_the_results": {"notes": ["Every transition is moved up by 0.91 eV, which makes the least direct gap 4.34 eV, as in HSE06. The band gap in HSE06 is 4.28 eV, and without phonons nothing is absorbed between the two.", "The transition across r²SCAN's least direct gap, at Γ, is weak: its Kane energy 2|p|²/m is 0.96 eV, as a mean over polarisations. The first transition at that point whose mean Kane energy is 1 eV or more lies 0.23 eV higher.", "Some polarisation reaches 1 per μm at 4.36 eV, and at 4.55 eV all of them do, a spread of 0.19 eV. The first polarisation lies at 24° from c and the last along b, 90° apart.", "Up to 11 eV, the mean ε₂, smoothed by 0.1 eV, has peaks of 3.8 at 7.1 eV and 4.8 at 8.2 eV.", "The onsets share the error of HSE06's gap. In our tests on crystals other than halides to which it gave 4 to 6 eV, HSE06 missed 14 measured band gaps by 0.4 eV on average, nearly always too narrow, and 28 edges of absorption by as much, either way."]}, "run_times": {"this_property": ["HSE06 single point with band energies (12 atoms, 48 k-points, bands at 6 k-points): 9 s on 16 vCPUs (AMD EPYC).", "r²SCAN single point with independent-particle optics (12 atoms, 100 k-points, 50-point k-mesh for the optics, 91 bands, k·p interpolation between the k-points): 47 s on 4 vCPUs (Intel Xeon).", "r²SCAN single point with independent-particle optics (12 atoms, 100 k-points, 1 k-point for the optics, 30 empty bands): 20 s on 4 vCPUs (Intel Xeon).", "Together these used 6.9 vCPU-minutes."]}}